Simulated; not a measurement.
{"formula": "BaYF5", "space_group": "C2/c", "property": "elastic stiffness", "method": {"name": "r²SCAN, from the stresses under strains of about 1% with the atoms relaxed, at 0 K", "program": "dft", "known_error": "In our tests of r²SCAN on semiconductors and insulators without moments, the bulk modulus was typically 6% from the measured one (167 crystals), and the shear modulus 4%, mostly too high (57)."}, "notes": ["The constants are the independent ones, in Voigt's notation, with x along a and y in the plane of a and b.", "The first three moduli are a polycrystal's, as Hill's means of Reuss's and Voigt's bounds, and they give the sound speeds and the Debye temperature. The hydrostatic bulk modulus is a single crystal's, in the limit of zero pressure. The minimum conductivity is Cahill's estimate of what vibrations alone would carry in the same solid fully disordered, at high temperature, and isn't the crystal's.", "An elastically stable crystal can still have unstable vibrations.", "The remaining notes are on the crystal's structure and ground state.", "The gap of a halide in r²SCAN is typically 25 to 35% too narrow, by our tests."], "caution": "The crystal's structure or ground state is in some doubt; see the notes after the results.", "values": {"bulk_modulus_GPa": 78.0, "shear_modulus_GPa": 32.8, "young_modulus_GPa": 86.3, "poisson_ratio": 0.32, "elastically_stable": true, "elastic_constants_GPa": {"C11": 136, "C12": 50.5, "C13": 67.3, "C22": 129, "C23": 51.6, "C33": 106, "C44": 31.1, "C55": 54.9, "C66": 24.0, "C15": 4.1, "C25": 13.3, "C35": 4.9, "C46": 9.2}, "density_g_per_cm3": 5.09, "hydrostatic_bulk_modulus_GPa": 77.0, "bulk_modulus_bounds_GPa": [77.0, 78.9], "shear_modulus_bounds_GPa": [30.2, 35.5], "universal_anisotropy_index": 0.9, "bulk_over_shear_modulus": 2.38, "young_moduli_along_x_y_z_GPa": [90.1, 98.8, 66.5], "linear_compressibilities_along_x_y_z_per_TPa": [3.07, 4.59, 5.32], "longitudinal_sound_speed_km_per_s": 4.89, "transverse_sound_speed_km_per_s": 2.54, "mean_sound_speed_km_per_s": 2.84, "debye_temperature_K": 343, "minimum_lattice_thermal_conductivity_W_per_m_K": 0.91}, "structure": {"cell": {"a": 4.424, "b": 16.165, "c": 5.865, "beta": 92.67}, "sites": [["Ba", "4e", 0, 0.1726, 0.25], ["Y", "4e", 0, 0.4262, 0.25], ["F", "4e", 0, 0.882, 0.25], ["F", "8f", 0.0112, 0.3162, 0.011], ["F", "8f", 0.227, 0.4655, 0.5934]], "relaxed_in": "r²SCAN", "starting_structure": "a calculated one from the Materials Project"}, "ground_state": {"method": "r²SCAN", "program": "dft", "energy_above_hull_meV_per_atom": 8, "magnetic_order": "none"}, "notes_on_the_results": {"notes": ["The remaining notes are on the crystal's structure and ground state.", "Learned potentials relaxed some other structures of this formula and put them higher, and DFT didn't calculate them, so one may still be lower."]}, "run_times": {"this_property": ["r²SCAN relaxation in a fixed cell for the elastic constants, 9 runs (14 atoms, 108 k-points): from 9 s to 19 s (both of those: 5 steps) on 16 vCPUs (AMD EPYC), summing to 2.0 min."]}}